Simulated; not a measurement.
{"formula": "SrPdCu4", "space_group": "P-6m2", "property": "relaxed structure and formation energy", "method": {"name": "r²SCAN", "program": "dft", "known_error": "On alloys and other crystals with few anions or none in our tests, it missed measured formation enthalpies by 0.05 eV per atom and volumes by 1.5% on average. Its competing phases and elements may have used any of our builds. Put on one zero, their energies agreed within 0.13 meV per atom in nine of ten, but about one magnetic run in fifty ended in another state."}, "notes": ["A learned potential took the relaxation's first steps, and DFT finished it. No distortion of lower symmetry was looked for, except any that an order of spins or orbitals brings, so the crystal may be unstable against one.", "The hull is built from a list of measured and predicted phases of these elements, in the same method. Most of those were relaxed by a learned potential and then loosely by DFT, which in a few left the potential's cell as it was.", "In our tests the cohesive energies of 22 transition metals missed by 0.4 eV per atom on average, and a compound carries its elements' errors in proportion.", "The states at the Fermi level are averaged over about 0.1 eV.", "A label such as Cu1 counts that element's sites, in the structure's order.", "The formation energy is relative to fcc Sr (ferromagnetic in r²SCAN, unlike the real metal; the moments lower that metal by about 8 meV per Sr atom), fcc Pd (ferromagnetic in r²SCAN, unlike the real metal; the moments lower that metal by about 10 meV per Pd atom) and fcc Cu.", "Our list of phases has no other structure of this formula, so none was compared."], "values": {"formation_energy_eV_per_atom": -0.193, "energy_above_hull_meV_per_atom": 10, "cohesive_energy_eV_per_atom": 3.77, "band_gap_eV": 0.0, "states_at_fermi_level_per_eV_per_atom": 0.27, "unenhanced_sommerfeld_coefficient_mJ_per_K2_per_mol_of_atoms": 0.64, "density_g_per_cm3": 7.66, "volume_Å3_per_atom": 16.19, "magnetic_order": "none", "dimensions_of_bonding": 3, "is_polar": false, "nearest_neighbours_Å": {"Cu–Cu": 2.52, "Pd–Cu": 2.57, "Sr–Cu": 3.02}, "neighbours": {"Sr": "15 Cu (3 at 3.02 and 12 at 3.32 Å) and 3 Pd at 3.02 Å", "Pd": "9 Cu (6 at 2.57 and 3 at 3.02 Å) and 3 Sr at 3.02 Å", "Cu1": "6 Cu at 2.52 Å, 3 Sr at 3.02 Å and 3 Pd at 3.02 Å", "Cu2": "6 Cu (2 at 2.52, 2 at 2.54 and 2 at 2.69 Å), 2 Pd at 2.57 Å and 4 Sr at 3.32 Å [icosahedron]"}, "lowest_mixture_of_other_formulas": [{"formula": "SrCu13", "space_group": "Fm-3c", "share_of_atoms": 0.667, "formation_energy_eV_per_atom": -0.031, "structure_is_by_analogy": true}, {"formula": "Sr2Pd3Cu", "space_group": "R-3m", "share_of_atoms": 0.286, "formation_energy_eV_per_atom": -0.538, "structure_is_by_analogy": true}, {"formula": "SrPd", "space_group": "Cmcm", "share_of_atoms": 0.048, "formation_energy_eV_per_atom": -0.606, "structure_is_from": "the Materials Project"}], "energy_above_that_mixture_meV_per_atom": 10}, "structure": {"cell": {"a": 5.226, "c": 4.107}, "sites": [["Sr", "1a", 0, 0, 0], ["Pd", "1c", "1/3", "2/3", 0], ["Cu", "1e", "2/3", "1/3", 0], ["Cu", "3k", 0.5048, 0.4952, 0.5]], "relaxed_in": "r²SCAN", "before_relaxation": {"source": "a calculated one, made by putting other elements into a structure from the Materials Project or the Crystallography Open Database and relaxing it with the learned potential PET-OMat", "space_group": "P-6m2", "cell": {"a": 5.268, "c": 4.158}, "sites": [["Sr", "1a", 0, 0, 0], ["Pd", "1c", "1/3", "2/3", 0], ["Cu", "1e", "2/3", "1/3", 0], ["Cu", "3k", 0.5044, 0.4956, 0.5]]}}, "notes_on_the_results": {"notes": ["No lower state came from starting with parallel spins.", "Its electrons could fill whole bands, but these overlap the next by at least 1.25 eV."]}, "run_times": {"relaxation_and_ground_state": ["The learned potential PET-MAD, first guess at the structure, which DFT may not use (6 atoms): 11 s on 4 vCPUs (AMD EPYC).", "r²SCAN single point, 5 runs (6 atoms): from 9 s (441 k-points, light settings) to 22 s (1,200 k-points) on 4 vCPUs, summing to 74 s.", "r²SCAN relaxation (6 atoms, 441 k-points, 4 steps): 17 s on 4 vCPUs (Intel Xeon).", "r²SCAN relaxation (6 atoms, 1,200 k-points, 4 steps): 9 s on 16 vCPUs (AMD EPYC).", "r²SCAN single point with band energies (6 atoms, 640 k-points, bands at 209 k-points): 40 s on 4 vCPUs (Intel Xeon).", "Together these used 12 vCPU-minutes."]}}